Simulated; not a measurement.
{"formula": "Sr2Ca2BiSbO", "space_group": "I4mm", "property": "phonon spectrum", "method": {"name": "harmonic phonons by finite displacements in r²SCAN+rVV10", "program": "Our DFT code for the forces and phonopy 4.13 for the interpolation, with our own scripts for the force constants and sums", "known_error": "In our tests of r²SCAN on insulators without moments, the highest optical frequency at Γ, without any longitudinal shift, was typically 1.3% from the measured one (91 crystals) and the entropy at 298 K 1.2% (62), with nine in ten within about 6 and 4%, but one soft polar mode was 30% too low."}, "notes": ["The force constants are from frozen waves at 4 distinct wavevectors, on a superlattice that is at least 9 Å across.", "The LO–TO splitting is from Born charges and ε∞ found by perturbation theory in our DFT code with r²SCAN.", "The optical frequencies at Γ are without the shift of the longitudinal modes.", "On a superlattice under 10 Å across the displacements may be off by 5% or more, since it has few of the long waves on which they rest.", "The sums over the modes are given whether or not the crystal survives to each temperature, and leave out anharmonicity and thermal expansion.", "An instability between the calculated wavevectors could be missed, as could a weak one to a uniform strain.", "The Debye temperature is that of a Debye spectrum with the same mean frequency, and can lie far from the usual one, which rests on the sound waves.", "The dispersion's lines are in the reciprocal axes of the conventional cell, and run from Γ up to the wave that doubles the primitive cell. A point with * is interpolated, which is least sure for the lowest branches, and can make a real mode imaginary. At ζ = 0 the longitudinal modes have their shift for that direction. On a superlattice under 10 Å across, a low mode with * can be off by half or more, as one was in our test of HfVGe.", "Wavevectors q are in the reciprocal axes of the conventional cell.", "The vibrations are calculated without spin–orbit coupling, which can shift them with such heavy atoms.", "The remaining notes are on the crystal's structure and ground state.", "Without spin–orbit coupling, the gap in r²SCAN+rVV10 of a compound of Pb, Bi or Po can be far wider than the real one, as it is in PbTe and Bi₂Te₃.", "With spin–orbit coupling a gap in r²SCAN+rVV10 is usually too narrow, so it needn't be nearer the real one than the gap without."], "values": {"has_imaginary_modes": false, "highest_frequency_cm-1": 378, "optical_frequencies_at_gamma_cm-1": [66, 66, 87, 107, 112, 112, 118, 121, 121, 134, 134, 152, 161, 233, 233, 288, 288, 298], "highest_longitudinal_frequency_at_gamma_cm-1": 338, "frequencies_at_zone_boundary_cm-1": {"q = (0, 0, 1)": [33, 33, 58, 58, 68, 79, 108, 114, 114, 120, 120, 134, 134, 145, 149, 161, 234, 234, 289, 289, 331], "q = (1/2, 0, 1/2)": [66, 68, 73, 85, 92, 95, 96, 98, 102, 106, 120, 129, 158, 189, 191, 192, 203, 237, 242, 288, 378], "q = (1/2, 1/2, 0)": [66, 67, 72, 79, 85, 87, 106, 107, 110, 111, 113, 120, 126, 137, 182, 183, 223, 258, 301, 353, 354]}, "dispersion_cm-1": {"(ζ, 0, 0)": {"ζ = 0": [0, 0, 0, 66, 66, 87, 107, 112, 118, 120, 121, 122, 134, 151, 152, 161, 233, 234, 288, 298, 338], "ζ = 1/4*": [42, 50, 62, 73, 75, 90, 101, 107, 108, 115, 116, 132, 151, 156, 173, 175, 222, 236, 274, 288, 360], "ζ = 1/2*": [65, 70, 73, 85, 90, 94, 96, 100, 102, 106, 120, 129, 158, 189, 191, 192, 203, 237, 242, 288, 378], "ζ = 3/4*": [53, 56, 61, 72, 81, 85, 91, 109, 110, 113, 125, 131, 151, 155, 170, 176, 223, 236, 283, 288, 347], "ζ = 1": [33, 33, 58, 58, 68, 79, 108, 114, 114, 120, 120, 134, 134, 145, 149, 161, 234, 234, 289, 289, 331]}, "(ζ, ζ, 0)": {"ζ = 0": [0, 0, 0, 66, 66, 87, 107, 112, 118, 120, 121, 122, 134, 151, 152, 161, 233, 234, 288, 298, 338], "ζ = 1/8*": [28, 30, 54, 69, 69, 89, 105, 109, 113, 117, 118, 130, 133, 156, 166, 169, 221, 242, 285, 297, 344], "ζ = 1/4*": [50, 55, 72, 77, 86, 93, 102, 105, 112, 113, 115, 122, 132, 167, 175, 190, 212, 256, 263, 320, 353], "ζ = 3/8*": [62, 68, 73, 81, 84, 92, 100, 108, 110, 112, 113, 122, 127, 153, 179, 181, 231, 246, 288, 343, 355], "ζ = 1/2": [66, 67, 72, 79, 85, 87, 106, 107, 110, 111, 113, 120, 126, 137, 182, 183, 223, 258, 301, 353, 354]}, "(0, 0, ζ)": {"ζ = 0": [0, 0, 0, 66, 66, 100, 112, 112, 113, 121, 121, 134, 134, 141, 153, 161, 233, 233, 288, 288, 333], "ζ = 1/4*": [11, 11, 20, 65, 65, 99, 112, 112, 112, 121, 121, 134, 134, 141, 153, 161, 233, 233, 288, 288, 333], "ζ = 1/2*": [22, 22, 40, 63, 63, 94, 110, 113, 113, 120, 120, 134, 134, 143, 152, 161, 233, 233, 289, 289, 332], "ζ = 3/4*": [30, 30, 57, 60, 60, 86, 108, 113, 113, 120, 120, 134, 134, 145, 150, 161, 234, 234, 289, 289, 331], "ζ = 1": [33, 33, 58, 58, 68, 79, 108, 114, 114, 120, 120, 134, 134, 145, 149, 161, 234, 234, 289, 289, 331]}}, "density_of_states": {"bin_width_cm-1": 20, "percent_of_modes": [0, 1, 3, 14, 14, 18, 9, 5, 6, 5, 3, 4, 4, 2, 3, 2, 2, 3, 2]}, "mean_frequency_cm-1": 151, "mean_frequency_by_element_cm-1": {"Sr": 106, "Ca": 190, "Bi": 77, "Sb": 102, "O": 286}, "debye_temperature_of_the_mean_frequency_K": 289, "widest_gap_cm-1": 0, "zero_point_energy_meV_per_atom": 28.1, "vibrational_free_energy_meV_per_atom": {"50 K": 27, "100 K": 22, "200 K": 0, "298 K": -33, "600 K": -179, "1000 K": -432}, "vibrational_entropy_J_per_K_mol_atoms": {"50 K": 4.9, "100 K": 14.2, "200 K": 28.0, "298 K": 37.2, "600 K": 54.1, "1000 K": 66.7}, "isochoric_heat_capacity_J_per_K_mol_atoms": {"50 K": 9.4, "100 K": 17.2, "200 K": 22.2, "298 K": 23.6, "600 K": 24.6, "1000 K": 24.8}, "isochoric_specific_heat_at_298_K_J_per_g_K": 0.274, "mean_on_site_force_constant_N_per_m": {"Sr": 64, "Ca": 93, "Bi": 80, "Sb": 81, "O": 82}, "rms_displacement_along_one_axis_at_298_K_Å": {"Sr": 0.102, "Ca": 0.092, "Bi": 0.09, "Sb": 0.089, "O": 0.104}, "rms_displacement_along_one_axis_at_0_K_Å": {"Sr": 0.045, "Ca": 0.05, "Bi": 0.034, "Sb": 0.039, "O": 0.065}, "rms_displacement_by_axis_at_298_K_Å": {"Sr": {"c": 0.106, "perpendicular to c": 0.1}, "Ca": {"c": 0.098, "perpendicular to c": 0.089}, "Bi": {"c": 0.089, "perpendicular to c": 0.091}, "Sb": {"c": 0.089, "perpendicular to c": 0.089}, "O": {"c": 0.132, "perpendicular to c": 0.086}}}, "structure": {"cell": {"a": 4.792, "c": 16.982}, "sites": [["Sr", "2a", 0, 0, 0], ["Sr", "2a", 0, 0, 0.3298], ["Ca", "4b", 0, 0.5, 0.1621], ["Bi", "2a", 0, 0, 0.798], ["Sb", "2a", 0, 0, 0.5299], ["O", "2a", 0, 0, 0.1606]], "relaxed_in": "r²SCAN+rVV10", "starting_structure": "a calculated one from the Open Quantum Materials Database"}, "ground_state": {"method": "r²SCAN+rVV10", "program": "our DFT code", "energy_above_hull_meV_per_atom": 1, "magnetic_order": "none"}, "repeats": [{"of": "harmonic phonons", "report": ["VASP repeated the harmonic phonons with r²SCAN+rVV10, on our DFT code's structure, at all its wavevectors. The Born charges and ε∞ are our DFT code's.", "Stability of the harmonic phonons in r²SCAN+rVV10: no mode is imaginary at the wavevectors that were calculated, and the interpolation finds none between them, though it can miss a weak instability to a uniform strain.", "At Γ the optical modes are at 66 (×2), 87, 107, 112 (×2), 118, 121 (×2), 133 (×2), 152, 161, 233 (×2), 287 (×2) and 298 cm⁻¹. That is without the field of a longitudinal wave, with which the highest is 337 cm⁻¹. The whole spectrum's top is 377 cm⁻¹.", "On the zone's boundary, where a wave doubles the cell, the lowest mode at each point is 33 cm⁻¹ at q = (0, 0, 1), 66 cm⁻¹ at q = (1/2, 1/2, 0) and 66 cm⁻¹ at q = (1/2, 0, 1/2). The softest has 44% of its kinetic energy on Bi, 22% on Sr, 17% on Sb and 13% on Ca, and moves the atoms mostly perpendicular to c. Bi moves furthest. Here q is in the reciprocal axes of the conventional cell.", "The spectrum has no gap wider than 6 cm⁻¹.", "The mean frequency is 151 cm⁻¹. By element it is 106 for Sr, 190 for Ca, 77 for Bi, 102 for Sb and 285 for O. At 298 K the root-mean-square displacement along one axis, averaged over all directions, is 0.102 Å for Sr, 0.092 Å for Ca, 0.090 Å for Bi, 0.089 Å for Sb and 0.104 Å for O. On a superlattice under 10 Å across they may be off by 5% or more, since it has few of the long waves on which they rest.", "The zero-point energy is 28.0 meV per atom, and the vibrational free energy, with it, is −34 meV per atom at 298 K, −179 at 600 K and −432 at 1000 K. At 298 K the entropy is 37.2 and the heat capacity at constant volume 23.6 J/(K·mol of atoms), which is 95% of 3R. These leave out anharmonicity and thermal expansion.", "For this check both codes moved the atoms by about 0.025 Å, and not the first run's 0.003, so our test by energy that the electrons kept their state is looser. VASP's energy at rest isn't tested, since the codes' energies can't be compared.", "VASP repeated the forces on our DFT code's structure."], "run_times": {"this_calculation": ["Our DFT code, r²SCAN+rVV10 single point, 39 runs: from 9 s (7 atoms, 200 k-points) to 27 s (14 atoms, 100 k-points) on 16 vCPUs (AMD EPYC), summing to 11 min.", "phonopy, phonon spectrum and thermal properties from given force constants (7 atoms): 3 s on 4 vCPUs (AMD EPYC)."]}}], "notes_on_the_results": {"notes": ["The zone's boundary is listed only where a wave doubles the cell. The softest mode there has 44% of its kinetic energy on Bi, 22% on Sr, 17% on Sb and 13% on Ca, and moves the atoms mostly perpendicular to c. Bi moves furthest.", "The spectrum has no gap wider than 6 cm⁻¹."]}, "run_times": {"this_property": ["Our DFT code, r²SCAN+rVV10 single point (7 atoms, 200 k-points): 12 s on 4 vCPUs (AMD EPYC).", "Our DFT code, r²SCAN+rVV10 single point, 39 runs: from 10 s (7 atoms, 200 k-points) to 22 s (14 atoms, 100 k-points) on 16 vCPUs (AMD EPYC), summing to 11 min.", "Our DFT code, r²SCAN DFPT permittivity and Born charges with their ground state (7 atoms, 147 k-points, 1,176-point k-mesh for the density and further k-points of its own for the field's response): 71 s on 16 vCPUs (AMD EPYC).", "phonopy, phonon spectrum and thermal properties from given force constants (7 atoms): 2 s on 4 vCPUs (AMD EPYC).", "phonopy, phonon density of states from given force constants (7 atoms): 2 s on 4 vCPUs (AMD EPYC).", "phonopy, phonon dispersion from given force constants (7 atoms): 2 s on 4 vCPUs (AMD EPYC).", "Together these used 3.2 vCPU-hours."]}}